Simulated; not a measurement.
{"formula": "Hg11Ga4As4Br16", "space_group": "C2/m", "property": "relaxed structure and formation energy", "method": {"name": "r²SCAN+rVV10", "program": "dft"}, "notes": ["A learned potential took the relaxation's first steps, and DFT finished it. No distortion of lower symmetry was looked for, except any that an order of spins or orbitals brings, so the crystal may be unstable against one.", "The values with spin–orbit coupling rest on a further run, with no atom moved. All the others leave it out.", "The hull is built from a list of measured and predicted phases of these elements, in the same method. Most of those were relaxed by a learned potential and then loosely by DFT, which in a few left the potential's cell as it was.", "A label such as Hg1 counts that element's sites, in the structure's order.", "Our list of phases has no other structure of this formula, so none was compared.", "The gap in r²SCAN+rVV10 is typically 20 to 30% too narrow, by our tests."], "caution": "Some of these results are doubtful; see the notes after them.", "values": {"formation_energy_eV_per_atom": -0.594, "energy_above_hull_meV_per_atom": 0, "cohesive_energy_eV_per_atom": 2.2, "band_gap_eV": 1.57, "gap_is_direct": false, "least_direct_gap_eV": 1.83, "density_g_per_cm3": 6.05, "volume_Å3_per_atom": 31.89, "magnetic_order": "none", "formation_energy_with_spin_orbit_eV_per_atom": -0.594, "band_gap_with_spin_orbit_eV": 1.64, "least_direct_gap_with_spin_orbit_eV": 1.89, "dimensions_of_bonding": 3, "is_polar": false, "nearest_neighbours_Å": {"Ga–Br": 2.3, "Hg–As": 2.47, "Hg–Hg": 2.59}, "neighbours": {"Hg1": "2 Hg at 2.61 Å (180° apart)", "Hg2 and Hg4": "1 As at 2.54 to 2.58 Å and 1 Hg at 2.59 to 2.61 Å (As–Hg–Hg 179°)", "Hg3 and Hg5": "2 As at 2.47 to 2.48 Å (174 to 177° apart)", "Ga1 and Ga2": "4 Br at 2.30 to 2.35 Å [GaBr₄ tetrahedron, angles 105 to 113°]", "As1 and As2": "4 Hg at 2.47 to 2.58 Å", "Br1, Br2, Br3, Br4, Br5 and Br6": "1 Ga at 2.30 to 2.35 Å"}, "lowest_mixture_of_other_formulas": [{"formula": "HgGaBr4", "space_group": "P-1", "share_of_atoms": 0.633, "formation_energy_eV_per_atom": -0.8, "structure_is_by_analogy": true}, {"formula": "Hg2As3Br", "space_group": "C2/c", "share_of_atoms": 0.211, "formation_energy_eV_per_atom": -0.208, "structure_is_from": "the Materials Project"}, {"formula": "Hg", "share_of_atoms": 0.139}, {"formula": "GaAs", "space_group": "F-43m", "share_of_atoms": 0.018, "formation_energy_eV_per_atom": -0.441, "structure_is_from": "the Materials Project"}], "energy_above_that_mixture_meV_per_atom": -36}, "measured": ["Measured at an unlisted temperature: a = 13.272 Å, b = 7.558 Å, c = 22.472 Å and β = 98.56° (Angew. Chem. Int. ed. 40, 2353, 2001; COD 1536281). The relaxed volume is 0.1% larger. In the measured cell, the relaxed fractional coordinates put the farthest atom 0.75 Å from its measured place.", "Measured: volume 31.84 Å³/atom (diffraction)."], "structure": {"cell": {"a": 13.184, "b": 7.575, "c": 22.794, "beta": 101.31}, "sites": [["Hg", "2a", 0, 0, 0], ["Hg", "4i", 0.008, 0, 0.1153], ["Hg", "4i", 0.1943, 0, 0.286], ["Hg", "4i", 0.4592, 0, 0.4436], ["Hg", "8j", 0.0553, 0.2518, 0.7218], ["Ga", "4i", 0.2625, 0, 0.6126], ["Ga", "4i", 0.3147, 0, 0.111], ["As", "4i", 0.0141, 0, 0.2291], ["As", "4i", 0.3813, 0, 0.3324], ["Br", "4i", 0.0845, 0, 0.5779], ["Br", "4i", 0.2959, 0, 0.7177], ["Br", "4i", 0.2804, 0, 0.0081], ["Br", "4i", 0.5069, 0, 0.8496], ["Br", "8j", 0.161, 0.2455, 0.4173], ["Br", "8j", 0.2554, 0.2531, 0.8485]], "relaxed_in": "r²SCAN+rVV10", "before_relaxation": {"source": "a measured one from the Crystallography Open Database", "space_group": "C2/m", "cell": {"a": 13.272, "b": 7.558, "c": 22.472, "beta": 98.56}, "sites": [["Hg", "2a", 0, 0, 0], ["Hg", "4i", 0.0315, 0, 0.1161], ["Hg", "4i", 0.2334, 0, 0.283], ["Hg", "4i", 0.4697, 0, 0.4429], ["Hg", "8j", 0.0156, 0.2504, 0.7205], ["Ga", "4i", 0.2413, 0, 0.6139], ["Ga", "4i", 0.3601, 0, 0.1089], ["As", "4i", 0.0569, 0, 0.2306], ["As", "4i", 0.4131, 0, 0.3308], ["Br", "4i", 0.0676, 0, 0.5784], ["Br", "4i", 0.2633, 0, 0.7185], ["Br", "4i", 0.3366, 0, 0.0063], ["Br", "4i", 0.4656, 0, 0.8504], ["Br", "8j", 0.1814, 0.247, 0.4157], ["Br", "8j", 0.2097, 0.2541, 0.8502]]}}, "notes_on_the_results": {"notes": ["The crystal's relaxation moved far from the starting structure.", "The formation energy is relative to solid Hg, α-Ga, grey As and solid Br₂.", "No moments survive from a start with parallel spins.", "The band gap is indirect, from the zone-boundary point k = (0.5, 0.5, 0) to the zone-boundary point k = (0, 0, 0.5). The least direct gap lies at the zone-boundary point k = (0, 0, 0.5). Here k is in the reciprocal axes of the conventional cell."], "on_the_method": {"known_error": "On compounds with a large volume per atom in our tests, it missed measured formation enthalpies by 0.06 eV per atom and volumes by 1.7% on average. Its competing phases and elements may have used any of our builds. Put on one zero, their energies agreed within 0.13 meV per atom in nine of ten, but about one magnetic run in fifty ended in another state."}}, "run_times": {"relaxation_and_ground_state": ["The learned potential PET-MAD, first guess at the structure, which DFT may not use (35 atoms): 13 s on 4 vCPUs (AMD EPYC).", "r²SCAN+rVV10 single point, 2 runs (35 atoms, 9 k-points): 9 s and 18 s (spin-polarised) on 16 vCPUs (AMD EPYC).", "r²SCAN+rVV10 relaxation, 2 runs (35 atoms): 28 s (36 k-points, 2 steps) and 41 s (9 k-points, 11 steps) on 16 vCPUs (AMD EPYC).", "r²SCAN+rVV10 single point with band energies, 2 runs (35 atoms, 9 k-points): 35 s (bands at 39 k-points) and 40 s (bands at 48 k-points) on 16 vCPUs (AMD EPYC).", "r²SCAN+rVV10+SOC single point with band energies (35 atoms, 9 k-points, bands at 12 k-points): 52 s on 16 vCPUs (AMD EPYC).", "Together these used 60 vCPU-minutes."]}}